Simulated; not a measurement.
{"formula": "CdIn2GeAs4", "space_group": "I-42m", "property": "point defect", "of": {"defect": "Li on Cd's site"}, "method": {"name": "HSE06 supercell at one k-point, with the atoms held where r²SCAN+rVV10 left them after a search in PBEsol, and corrected for its size", "program": "VASP 6.6.1, with our DFT code for the band gap and the permittivities, and pydefect 0.10.1 for the correction", "known_error": "Only two deep acceptors' levels were checked, which were 0.06 and 0.13 eV deeper than measured."}, "notes": ["Only the nearest neighbours are listed, so longer bonds may be left out.", "A shallow level's depth isn't the hybrid's own, since the model takes its mass and permittivity from the study in r²SCAN."], "caution": "Some of these results are doubtful; see the notes after them.", "structure": {"cell": {"a": 6.024, "c": 11.69}, "sites": [["Cd", "2a", 0, 0, 0], ["In", "4d", 0, 0.5, 0.25], ["Ge", "2b", 0, 0, 0.5], ["As", "8i", 0.235, 0.235, 0.3811]], "relaxed_in": "r²SCAN+rVV10", "starting_structure": "a calculated one from the Alexandria database"}, "values": {"host_band_gap_eV": 0.47, "stable_charges": [0, -1], "transition_levels": [{"charges": "0/-1", "above_valence_band_eV": 0.02, "below_conduction_band_eV": 0.45, "kind": "shallow acceptor"}]}, "ground_state": {"method": "r²SCAN+rVV10", "program": "our DFT code", "energy_above_hull_meV_per_atom": 6, "magnetic_order": "none"}, "notes_on_the_results": {"notes": ["Charges from +1 to −1 were calculated, in a supercell of 48 atoms whose images lie 11.2 Å apart. There, at one mean-value k-point, away from Γ, VASP relaxed six defect structures with PBEsol, and then, with r²SCAN+rVV10, the best at each charge that the defect held. A relaxation stops, often at its first step in the second functional, once it is predicted to gain under 4 meV more in the first or 8 meV in the second, and that gain is counted. One that runs out of steps may have up to 50 meV left. The size correction (after Kumagai and Oba) uses a static permittivity of 15.4 to 15.5 by axis, from our DFT code's perturbation theory with r²SCAN. That functional gives this crystal a direct gap of only 0.16 eV, so the permittivity is a rough one, from a coarse k-mesh that avoids the points of high symmetry.", "VASP then ran HSE06 on two of the defect's structures and on the perfect cell, with the atoms held. Those are the states that were stable in r²SCAN or might become so, and the hybrid hasn't tested any other charge. The valence-band top is the perfect cell's highest level, moved by r²SCAN's step from its k-point to the true top, and the gap of 0.5 eV is HSE06's by our DFT code.", "As the Fermi level rises through the gap, the defect's charge goes from 0 to −1. (0/−1) is shallow: no deeper state of its hole was found, and a hydrogen-like model with a calculated band mass of 0.37 free-electron masses binds it by roughly 0.021 eV. No positive state was found to be stable in the gap.", "Counting from the valence-band top, the study from r²SCAN+rVV10's energies, in the same gap, has (0/−1) shallow, about 0.021 eV from the valence-band top by a hydrogen-like model.", "At a charge of −1, it has 4 As at 2.53 Å, where Cd had 4 As at 2.65 Å.", "In HSE06 some of the charge is in a band at a charge of 0, so that state is left out.", "These further numbers aren't settled. A state at a charge of 0 isn't counted, since some of the charge is in a band. If it is counted, then by HSE06's own states, at 0 and −1, (0/−1) lies 0.02 eV inside the valence band. The energy of so spread a hole depends on the cell. At its one k-point, the perfect crystal's highest filled level lies 0.28 eV below the valence-band top, and the hole gains up to 0.10 eV by exchange with itself.", "The remaining notes are on the crystal's structure and ground state.", "In r²SCAN+rVV10, a gap as narrow as this crystal's is often half the real one, or less."]}, "run_times": {"this_property": ["Our DFT code, r²SCAN single point, 2 runs (8 atoms): 11 s (75 k-points) and 14 s (200 k-points) on 4 vCPUs (AMD EPYC).", "Our DFT code, r²SCAN single point with band energies, 5 runs (8 atoms, 5×5×5 k-mesh): from 8 s (bands at 4 k-points) to 22 s (bands at 70 k-points) on 4 vCPUs (AMD EPYC), summing to 64 s.", "Our DFT code, HSE06 single point (8 atoms, 75 k-points): 41 s on 16 vCPUs (AMD EPYC).", "Our DFT code, HSE06 single point with band energies (8 atoms, 75 k-points, bands at 3 k-points): 69 s on 16 vCPUs (AMD EPYC).", "Our DFT code, r²SCAN DFPT permittivity and Born charges with their ground state (8 atoms, 75 k-points): 11 min on 4 vCPUs (AMD EPYC).", "Our DFT code, r²SCAN DFPT Γ-point phonons with their ground state (8 atoms, 75 k-points): 10 min on 16 vCPUs (AMD EPYC).", "pydefect, finite-size charge corrections, 6 runs: 2 s each on 4 vCPUs, summing to 12 s.", "Its runs, timed or not, include those on the perfect crystal, and the semilocal search for the defect's structures."]}}